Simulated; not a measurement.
{"property": "migration barrier of a dopant or an impurity", "host": "Si", "host_structure": "diamond-cubic", "guest": "Br", "defect": "interstitial Br", "charge": 1, "unpaired_electrons": 0, "choice_of_charge": "A rough first look in r²SCAN tried the charges +1 and −1, and set aside −1, for which it had no lowest form that held its carriers. This one was taken as the only one left. It needn't be the stable one at a given Fermi level.", "definition": "The highest point of the lowest path that was found on which the guest can travel without end in at least one direction, counted from the defect's lowest form (a form is a relaxed local minimum), at a fixed charge and spin. As for diffusion in equilibrium, the path needn't pass through that form, though a guest that starts there has to get out of it first. The guest may take a host atom's site while that atom stays beside it (within 3.3 Å for the lowest form, unless the path has a lower one, and about 4.7 Å on the way, or 0.3 Å more in the larger cell). It leaves out the energy to form the defect, and any trapping at others.", "method": "Plane-wave PAW DFT in our DFT code, on the host's r²SCAN lattice, with the supercell fixed and all atoms free. Forms were relaxed from many starts and joined by climbing-image elastic bands, in r²SCAN at 420 eV, in 64 sites with 2×2×2 k-points. The search then went on from its low forms and hops in 216 sites with one mean-value k-point. In all it took 68 relaxations and 77 bands in r²SCAN. r²SCAN's barrier is from single points on the deciding structures, at 520 eV with 2×2×2 k-points. This spin's search had no spin polarisation, but single points showed that the saddle that is highest as a closed shell is lower once opposite spins may part. So the path's hops were relaxed again with spin polarisation and no net moment (broken symmetry), from the highest down, until the one that sets the barrier had been. Each kept its ends fixed, and began from the triplet's moments with those on one side reversed. Such a state mixes the singlet with higher spins, and the barrier has no spin projection. The HSE06 runs that are listed aren't used. A charged cell has a uniform background, and no correction, which would nearly cancel in a barrier. There is no zero-point, thermal, spin–orbit or added dispersion term.", "known_errors": "Against measured barriers of interstitials, r²SCAN missed 13 in covalent semiconductors, mostly silicon, by 0.11 eV on average (at worst 0.75 too low); 5 of H, Li and He in TiO₂, SnO₂ and In₂O₃ by 0.42 eV on average (at worst 1.15 too low); and 10 loosely measured ones, most in nitrides, by 0.43 eV on average (at worst 1.15 too low). HSE06 did about as well. None was of a halogen or in HfO₂, ZrO₂ or Al₂O₃, and a measured barrier can include trapping or be along a harder direction. The search can miss a lower form or path. A second one, with other random starts and twice the effort, moved 3 of 97 barriers by over 0.1 eV. VASP, on the same structures, came within 0.02 eV of 18 r²SCAN barriers of closed-shell defects in hosts with a gap, on average, and 0.11 at worst. None of those checks was of a broken-symmetry barrier, which needn't be nearer the truth than the closed shell's.", "doubts": ["Some of these results are doubtful; see the notes after them."], "migration_barrier_eV": {"r2SCAN": 1.59, "HSE06": null}, "r2SCAN_barrier_is_for_travel": "at least along [1 0 0], and perhaps in more directions, which were calculated only with closed shells", "why_null": {"HSE06": "HSE06 was run only as a closed shell, which in r²SCAN isn't the lowest electronic state at one or more of this path's saddles."}, "directions": null, "path": {"about": "Structures and energies here are r²SCAN's as relaxed, before the final single points, and energies count from form A. A letter stands for all of a form's copies by symmetry, and a hop may be taken either way. Up to five of the lowest forms are listed, with those on the path. Other atoms than those named may lie well off their sites. A hop with an expectation of S² was relaxed with spin polarisation, but for its ends, which keep the closed shell's structures, so that their energies are upper bounds. The forms and any other hops are closed shells. Apart from form A they may be too high for that reason, and so can't be ranked against the spin-polarised hops. The record's other entries that were calculated only with closed shells, such as its directions, are null.", "forms": {"A": {"r2SCAN_energy_eV": 0.0, "is": "Br between the sites. Nearest to the guest are 2 Si at 2.27 Å and 2 Si at 2.84 Å."}, "B": {"r2SCAN_energy_eV": 0.15, "is": "Br between the sites. Nearest to the guest are 2 Si at 2.27 Å and 1 Si at 2.83 Å."}, "C": {"r2SCAN_energy_eV": 1.88, "is": "Br 0.9 Å from a site of Si, with a displaced Si atom 3.1 Å from it. Nearest to the guest are 2 Si at 2.41 Å."}}, "hops": [{"hop": 1, "between": ["A", "A"], "largest_moves": "Si by 1.4 Å and Br by 1.1 Å", "r2SCAN_energies_along_it_eV": [0.0, 0.12, 0.97, 1.59, 0.92, 0.07, 0.0], "is_the_highest": true, "its_moments_or_occupations_change_on_the_way": true, "expectation_of_S_squared_at_its_saddle": 1.03}, {"hop": 2, "between": ["A", "A"], "largest_moves": "Br by 0.8 Å", "r2SCAN_energies_along_it_eV": [0.0, 0.01, 0.02, 0.02, 0.02]}], "a_sequence_of_hops_that_repeats": [1, 2], "at_the_highest_saddle": "Nearest to the guest are 1 Si at 2.25 Å and 2 Si at 2.52 Å."}, "r2SCAN_as_relaxed_by_sites_in_the_supercell_eV": {"216": 1.59}, "structures": {"about": "The cells are the host's r²SCAN ones. The atoms are those within 4.5 Å of the guest, in Å from it, as r²SCAN relaxed them. The saddle needn't lie beside the lowest form.", "space_group": "Fd-3m (227)", "conventional_cell_ang": [[5.444, 0.0, 0.0], [0.0, 5.444, 0.0], [0.0, 0.0, 5.444]], "supercell_ang": [[0.0, -16.332, 0.0], [-16.332, 0.0, 0.0], [0.0, 0.0, -16.332]], "lowest_form": ["Br 0.00 0.00 0.00", "Si -1.83 -1.22 -0.56", "Si 0.56 1.22 1.83", "Si 0.00 -2.29 -1.68", "Si 1.68 2.29 0.00", "Si 2.80 0.70 -1.42", "Si 1.42 -0.70 -2.80", "Si 1.58 -0.64 2.82", "Si -2.82 0.64 -1.58", "Si 2.77 -1.99 1.27", "Si -1.27 1.99 -2.77", "Si 1.39 -3.39 -0.10", "Si 0.10 3.39 -1.39", "Si -2.75 -2.16 1.32", "Si -1.32 2.16 2.75", "Si 4.17 -0.66 -0.07", "Si 0.07 0.66 -4.17", "Si -1.25 -3.41 2.64", "Si -2.64 3.41 1.25", "Si 0.08 -2.01 4.01", "Si -4.01 2.01 -0.08"], "highest_saddle": ["Br 0.00 0.00 0.00", "Si -2.25 -0.02 0.02", "Si 0.44 -1.77 -1.73", "Si 0.44 1.73 1.77", "Si 1.56 -0.04 -2.82", "Si 1.56 2.82 0.04", "Si 1.55 -2.86 0.00", "Si 1.55 0.00 2.86", "Si 2.81 1.34 -1.34", "Si 2.81 -1.38 1.38", "Si -2.91 1.51 -1.51", "Si -2.90 -1.55 1.55", "Si -1.26 2.69 -2.69", "Si -1.25 -2.74 2.74", "Si -1.36 -2.79 -2.75", "Si -1.36 2.75 2.79", "Si 4.17 -0.02 0.02", "Si 0.07 1.31 -4.07", "Si 0.07 4.07 -1.31", "Si 0.08 -4.11 1.35", "Si 0.08 -1.35 4.11"]}, "notes_on_the_results": {"doubts": ["The path was chosen, and its forms were relaxed, as closed shells. Only its highest hops were then relaxed with spin polarisation, so another path could be lower."]}, "warnings_in_any_run_including_those_set_aside": {"cutoff_below_recommended": "The cutoff of 420 eV is below the recommended 500 eV.", "lost_moment": "An atom or the cell lost its initial magnetic moment.", "changed_spin": "The magnetic moment of an atom or the cell changed by 0.1 Bohr magnetons between two SCF runs.", "neb_electronic_states": "The barrier may be based on energies from two different electronic states.", "neb_end_point": "The last end point has a residual force of 0.0709 eV/Å, so the barrier from this end point is underestimated.", "excitonic_instability": "This calculation may have missed a lower-energy state that has a band gap or unpaired electrons.", "gap_may_close": "At image 6 and the last end point: The band gap may be spurious or overestimated because this calculation uses exact exchange with too few k-points.", "changed_order": "The magnetic order differs from the initial order or from that of an earlier SCF run."}, "run_times": ["a first look at one charge, with several r²SCAN relaxations side by side, in our DFT code (65 atoms): 274 s on 16 vCPUs (AMD EPYC).", "a stretch of the search, which is many r²SCAN relaxations and elastic bands, in our DFT code, 5 runs (65 to 217 atoms): 1,225 to 6,497 s each on 16 vCPUs (AMD EPYC).", "r²SCAN single point, in our DFT code, 6 runs (65 atoms): 14 to 43 s each on 16 vCPUs (AMD EPYC).", "r²SCAN single point, at the higher cutoff and on the finer mesh, in our DFT code, 6 runs (217 atoms): 132 to 335 s each on 16 vCPUs (AMD EPYC).", "relaxations in r²SCAN and then in HSE06, in our DFT code, 3 runs (65 atoms): 98 to 252 s each on 16 vCPUs (AMD EPYC).", "elastic bands in r²SCAN and then in HSE06, with their ends' relaxations, in our DFT code, 3 runs (65 atoms): 553 to 1,905 s each on 16 vCPUs (AMD EPYC).", "HSE06 single point, in our DFT code, 2 runs (65 atoms): 75 to 178 s each on 16 vCPUs (AMD EPYC).", "r²SCAN single points that test a closed shell against spin-polarised states, in our DFT code (217 atoms): 378 s on 16 vCPUs (AMD EPYC).", "r²SCAN elastic band with opposite spins free to part, with its single points, in our DFT code (217 atoms): 1,161 s on 16 vCPUs (Intel Xeon).", "r²SCAN and HSE06 single points that test a closed shell against spin-polarised states, in our DFT code, 2 runs (65 atoms): 504 to 650 s each on 16 vCPUs (AMD EPYC).", "a stretch of the search, which is many r²SCAN relaxations and elastic bands, in our DFT code (217 atoms): 2,883 s on 32 vCPUs (AMD EPYC)."]}